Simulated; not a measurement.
{"formula": "HfVAl", "space_group": "Imma", "property": "Bader charges", "method": {"name": "r²SCAN, with Bader's analysis of the density", "program": "our DFT code", "known_error": "In our tests on over 100 crystals, our DFT code's and VASP's mean charges of an element differed by 0.01 e in the median, and by about 0.3 e at most, in perchlorates, where our DFT code's match a calculation with all the electrons."}, "notes": ["A Bader charge is not an oxidation state: in a salt it's usually smaller, and in an alloy it also counts how the atoms share the space.", "Our own script averages the atoms' charges, and gives any maximum of the density on a bond between two like atoms of a non-metal or metalloid to those atoms.", "Electrons between the atoms, as in an electride, count as an atom's unless the density has a maximum there.", "The values leave out spin–orbit coupling.", "The remaining notes are on the crystal's structure and ground state.", "r²SCAN can give a metal moments that are too large, or that the real one lacks, and can choose the wrong order.", "r²SCAN's large moments on V made several metals' volumes over 5% too large in our tests."], "values": {"mean_charges_e": {"Hf": 0.97, "V": -0.2, "Al": -0.77}, "mean_basin_volumes_Å3": {"Hf": 17.6, "V": 16.1, "Al": 18.5}}, "structure": {"cell": {"a": 5.237, "b": 5.282, "c": 7.549}, "sites": [["Hf", "4e", 0, 0.25, 0.6154], ["V", "4c", 0.25, 0.25, 0.25], ["Al", "4a", 0, 0, 0]], "relaxed_in": "r²SCAN", "starting_structure": "a calculated one from the Alexandria database"}, "ground_state": {"method": "r²SCAN", "program": "our DFT code", "energy_above_hull_meV_per_atom": 16, "magnetic_order": "antiferromagnetic"}, "run_times": {"this_property": ["Our DFT code, r²SCAN single point with Bader charges (12 atoms, 420 k-points, spin-polarised): 34 s on 16 vCPUs (AMD EPYC)."]}}